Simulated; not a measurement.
{"material": "amorphous SiO₂/largely crystalline HfO₂ with an oxide layer of 75% Be and 25% Ti", "family": "dipole layers between amorphous silica and largely crystalline hafnia", "design": {"dopant": "Ti", "codopant": "Be", "share": 75}, "added_cations_1e14_per_cm2": {"Be": 5.44, "Ti": 1.81}, "method": "Learned potentials made this structure. NEP89 quenched the two films, and PET-MAD relaxed them, and then, with every mass set to 25 u, melted the middle of the stack at 5000 K, held it at 3200 K for 4.5 ps, cooled it to 1400 K in 9 ps and then to 100 K, and relaxed it. r²SCAN at 500 eV (PAW, Γ point, dipole correction) then relaxed it for up to 12 steps, towards 0.12 eV/Å. Atoms tagged 0 stayed where the potentials put them, and those tagged 2 moved as one body. The undoped stacks' and crystalline oxides' values were calculated beforehand in the DFT code, with the same PAW files. A threshold shift is the vacuum step of a blank, which is the same stack with a layer of HfO₂, less this stack's.", "check_against_measurements": "This method missed its check: for six elements, differences between mean shifts were 0.32 V off, where 0.25 was allowed and predicting no change gives 0.44. That supports a large change's direction, and not its size. The other quantities are unchecked. No measured shift was compared for Be. Measured with Ti alone, in other stacks: about +0.25 V for 1 nm of its oxide (Maeng et al., Applied Physics Letters 96, 082905, 2010).", "limits": "There is no silicon channel, gate metal or fixed charge, and the layer was put at the interface by hand. The potentials have no explicit long-range electrostatics. PET-MAD's energies favour large dipoles more than r²SCAN's do, so it probably exaggerates differences between layers. The slab's free faces can set its gap. The melt's height is fixed by an assumed volume for each oxide, which the added thickness mostly repeats.", "note": "This is one small glass. Its step scatters from glass to glass by 0.6 to 1.2 V, depending on the layer, so only the mean of many is a prediction. A state's shares are as the DFT code divides it among the atoms, and another division would give other shares.", "zero_of_the_shifts": "The blank only adds HfO₂ to HfO₂, which should shift nothing, yet its vacuum step lies 0.26 ± 0.05 V from that of the stack with no layer, for an unknown cause. So the zero of these shifts is unsure by about that much, and those from the blank were mostly more negative than the measured ones.", "threshold_shift_of_all_cells_V": {"mean": 0.125, "standard_error": 0.074, "cells": 128, "mean_from_the_stack_with_no_layer": 0.389}, "r2SCAN": {"vacuum_step_hafnia_less_silica_eV": -0.812, "slab_gap_eV": 2.71, "highest_filled_state_shares": {"O": 0.95, "Si": 0.0, "Hf": 0.05, "Ti": 0.0, "Be": 0.0}, "lowest_empty_state_shares": {"O": 0.21, "Si": 0.01, "Hf": 0.02, "Ti": 0.76, "Be": 0.0}, "threshold_shift_V": -0.828, "largest_force_left_eV_per_angstrom": 0.106, "dopants": {"Be": {"effective_coordination_number": 3.01, "oxygen_bond_angstrom": 1.556, "share_of_its_oxygens_on_Si": 0.5, "share_of_its_oxygens_on_Hf": 0.56}, "Ti": {"effective_coordination_number": 4.28, "oxygen_bond_angstrom": 1.861, "share_of_its_oxygens_on_Si": 0.33, "share_of_its_oxygens_on_Hf": 0.67}}, "Si_O_Si_bridges": 41, "oxygens_on_one_Si": 14, "O_O_bonds": 0}, "HSE06_on_that_structure": {"vacuum_step_hafnia_less_silica_eV": -0.904, "slab_gap_eV": 4.009}, "structure_from_the_learned_potentials": {"cell_angstrom": [10.5, 10.5, 28.0], "elements": "O O Si O Si O Si O O O O Si O Si O O Si O O O O O O Si O O O O Si O O O Si Si Si O O Si O O Si O Si O O Si Si O O Si O Si Si O Si Si O O O O O O O O O O O Si O O Si Si O O Hf Hf O O O Hf Hf O O O O Hf Hf O Hf O Hf Hf O O O O O O O Hf Hf O O O O O O O O O Hf Hf O O O Hf Hf O O Hf O Hf O O O O Hf O Hf Hf O Hf Hf O O O O O Hf O Hf O O O Ti O O Be O Be O O O Be O O Ti Be O O Be Be", "tags": "000011001110110101010000001100001000010110110011101011110100011001001010111221221112122122212111212211112111122112121222212221112221122212121221111111111111111111", "positions_angstrom": [[2.664, 7.051, 7.495], [5.564, 3.476, 7.967], [6.219, 0.589, 6.997], [2.446, 10.055, 8.907], [1.337, 3.342, 11.576], [6.504, 2.212, 10.685], [6.163, 3.412, 6.466], [1.375, 8.033, 5.462], [7.769, 10.313, 10.437], [6.919, 6.778, 10.118], [5.755, 0.141, 15.776], [8.824, 4.387, 7.284], [2.766, 6.977, 12.36], [7.213, 0.237, 16.481], [7.292, 1.156, 8.109], [1.164, 5.542, 10.712], [5.41, 6.345, 5.973], [4.29, 6.709, 9.961], [6.736, 7.254, 5.663], [0.021, 10.125, 10.105], [0.376, 8.959, 7.714], [8.032, 5.595, 7.964], [9.531, 3.603, 8.524], [0.558, 3.048, 8.546], [3.46, 4.846, 8.545], [6.916, 9.828, 6.262], [9.436, 5.641, 13.713], [4.252, 3.303, 10.423], [0.179, 8.973, 6.116], [4.008, 6.889, 5.279], [3.392, 2.081, 8.567], [5.607, 4.732, 5.649], [10.112, 7.092, 13.784], [7.649, 8.38, 6.454], [3.836, 6.4, 8.422], [9.908, 4.815, 6.144], [5.872, 1.86, 6.0], [9.294, 0.299, 10.867], [5.21, 6.528, 7.571], [1.323, 7.981, 9.989], [9.804, 4.03, 13.716], [7.77, 8.082, 8.065], [5.612, 6.382, 10.951], [9.447, 6.863, 9.818], [9.162, 8.438, 5.816], [3.307, 0.58, 7.944], [8.038, 6.82, 9.012], [10.429, 3.677, 12.253], [9.122, 8.375, 14.093], [0.934, 4.253, 6.038], [3.762, 0.245, 14.342], [4.21, 3.451, 8.83], [7.502, 1.322, 9.75], [5.422, 7.229, 12.254], [1.034, 9.326, 9.137], [5.489, 3.27, 11.432], [0.987, 2.714, 5.416], [2.568, 4.285, 12.21], [1.383, 4.032, 7.568], [1.86, 5.415, 5.405], [4.829, 0.07, 7.693], [1.187, 2.948, 10.023], [9.033, 1.779, 10.21], [2.594, 0.757, 6.489], [7.766, 3.491, 6.485], [2.015, 2.02, 12.353], [0.278, 0.039, 5.609], [2.464, 6.873, 5.875], [4.864, 2.78, 12.896], [0.528, 1.597, 7.798], [0.318, 6.874, 10.622], [1.073, 1.298, 6.268], [2.4, 3.402, 18.431], [2.394, 5.165, 16.651], [8.958, 5.341, 18.564], [2.408, 8.743, 22.301], [0.938, 8.746, 20.907], [0.182, 7.449, 12.218], [8.909, 8.754, 20.7], [2.41, 1.742, 22.3], [8.918, 8.57, 18.493], [7.878, 9.377, 16.95], [2.403, 6.98, 18.44], [1.263, 10.495, 22.721], [10.433, 1.88, 17.159], [2.409, 5.24, 22.298], [10.326, 3.493, 21.185], [2.626, 9.065, 16.71], [7.663, 5.245, 22.285], [3.707, 6.992, 22.67], [5.072, 6.994, 21.195], [3.647, 8.707, 18.609], [3.706, 10.493, 22.676], [7.698, 3.768, 18.124], [8.093, 0.813, 15.133], [7.309, 1.334, 17.65], [8.909, 1.744, 20.703], [0.38, 3.637, 14.86], [0.941, 5.242, 20.902], [5.07, 10.494, 21.197], [3.485, 1.626, 18.572], [4.854, 6.932, 19.151], [0.834, 7.144, 14.818], [0.001, 8.618, 17.193], [3.655, 8.748, 20.715], [10.074, 7.002, 19.115], [5.149, 8.238, 17.204], [4.735, 10.481, 19.029], [2.174, 10.459, 18.856], [6.185, 8.745, 20.901], [5.073, 3.493, 21.194], [1.571, 3.27, 16.399], [10.032, 3.617, 19.14], [6.187, 1.742, 20.908], [10.167, 5.467, 17.0], [10.328, 6.994, 21.183], [4.301, 9.081, 15.594], [8.96, 6.997, 22.653], [6.516, 10.492, 22.719], [7.662, 8.745, 22.286], [8.913, 5.246, 20.7], [3.522, 5.204, 18.466], [1.262, 3.494, 22.721], [8.958, 10.497, 22.663], [3.659, 1.741, 20.714], [9.82, 0.016, 18.909], [0.921, 10.49, 17.315], [4.158, 7.627, 14.475], [7.664, 1.743, 22.291], [10.324, 10.497, 21.188], [3.707, 3.489, 22.67], [1.924, 0.578, 13.72], [9.016, 1.986, 18.561], [6.187, 5.245, 20.9], [6.518, 3.497, 22.716], [1.265, 6.991, 22.716], [4.934, 3.428, 19.074], [8.957, 3.495, 22.656], [1.08, 6.813, 16.804], [3.659, 5.24, 20.714], [4.768, 1.952, 15.006], [0.941, 1.745, 20.906], [6.518, 6.996, 22.714], [5.95, 4.817, 11.413], [9.324, 10.168, 14.181], [9.524, 0.251, 12.488], [7.551, 6.925, 18.265], [5.929, 6.981, 17.944], [4.601, 2.308, 16.963], [7.754, 2.432, 14.859], [6.469, 2.955, 15.522], [5.305, 5.249, 17.296], [2.343, 1.356, 16.675], [4.144, 7.263, 13.026], [1.809, 9.528, 12.707], [8.488, 3.167, 13.85], [5.991, 3.571, 17.441], [3.223, 3.176, 13.113], [3.008, 2.911, 14.686], [0.384, 0.084, 15.01], [1.748, 8.078, 12.41], [2.366, 5.706, 11.678]]}, "structure_after_r2SCAN": {"cell_angstrom": [10.5, 10.5, 28.0], "elements": "O O Si O Si O Si O O O O Si O Si O O Si O O O O O O Si O O O O Si O O O Si Si Si O O Si O O Si O Si O O Si Si O O Si O Si Si O Si Si O O O O O O O O O O O Si O O Si Si O O Hf Hf O O O Hf Hf O O O O Hf Hf O Hf O Hf Hf O O O O O O O Hf Hf O O O O O O O O O Hf Hf O O O Hf Hf O O Hf O Hf O O O O Hf O Hf Hf O Hf Hf O O O O O Hf O Hf O O O Ti O O Be O Be O O O Be O O Ti Be O O Be Be", "tags": "000011001110110101010000001100001000010110110011101011110100011001001010111221221112122122212111212211112111122112121222212221112221122212121221111111111111111111", "positions_angstrom": [[2.664, 7.051, 7.495], [5.564, 3.476, 7.967], [6.219, 0.589, 6.997], [2.446, 10.055, 8.907], [1.339, 3.427, 11.529], [6.516, 2.204, 10.668], [6.163, 3.412, 6.466], [1.375, 8.033, 5.462], [7.782, 10.314, 10.452], [6.95, 6.799, 10.124], [5.746, 0.221, 15.617], [8.824, 4.387, 7.284], [2.79, 7.026, 12.293], [7.199, 0.326, 16.328], [7.292, 1.156, 8.109], [1.203, 5.551, 10.648], [5.41, 6.345, 5.973], [4.313, 6.7, 9.955], [6.736, 7.254, 5.663], [0.02, 10.094, 10.102], [0.376, 8.959, 7.714], [8.032, 5.595, 7.964], [9.531, 3.603, 8.524], [0.558, 3.048, 8.546], [3.46, 4.846, 8.545], [6.916, 9.828, 6.262], [9.398, 5.724, 13.615], [4.263, 3.305, 10.414], [0.179, 8.973, 6.116], [4.008, 6.889, 5.279], [3.392, 2.081, 8.567], [5.607, 4.732, 5.649], [10.086, 7.166, 13.684], [7.649, 8.38, 6.454], [3.836, 6.4, 8.422], [9.908, 4.815, 6.144], [5.872, 1.86, 6.0], [9.313, 0.308, 10.852], [5.21, 6.528, 7.571], [1.365, 7.965, 9.933], [9.757, 4.114, 13.609], [7.77, 8.082, 8.065], [5.642, 6.383, 10.941], [9.478, 6.868, 9.763], [9.162, 8.438, 5.816], [3.307, 0.58, 7.944], [8.051, 6.822, 9.004], [10.416, 3.767, 12.163], [9.077, 8.435, 13.964], [0.934, 4.253, 6.038], [3.699, 0.32, 14.263], [4.21, 3.451, 8.83], [7.512, 1.311, 9.744], [5.448, 7.212, 12.254], [1.042, 9.32, 9.128], [5.511, 3.277, 11.404], [0.987, 2.714, 5.416], [2.588, 4.343, 12.165], [1.383, 4.032, 7.568], [1.86, 5.415, 5.405], [4.829, 0.07, 7.693], [1.211, 2.96, 9.998], [9.048, 1.771, 10.167], [2.594, 0.757, 6.489], [7.766, 3.491, 6.485], [1.998, 2.093, 12.304], [0.278, 0.039, 5.609], [2.464, 6.873, 5.875], [4.851, 2.805, 12.846], [0.528, 1.597, 7.798], [0.346, 6.878, 10.565], [1.073, 1.298, 6.268], [2.36, 3.518, 18.294], [2.339, 5.275, 16.52], [8.884, 5.457, 18.409], [2.319, 8.87, 22.154], [0.848, 8.873, 20.76], [0.199, 7.485, 12.137], [8.819, 8.881, 20.553], [2.321, 1.868, 22.153], [8.868, 8.688, 18.343], [7.909, 9.458, 16.708], [2.352, 7.099, 18.304], [1.173, 10.621, 22.574], [10.394, 1.982, 17.026], [2.32, 5.366, 22.151], [10.237, 3.619, 21.038], [2.6, 9.199, 16.594], [7.574, 5.371, 22.138], [3.618, 7.118, 22.523], [4.983, 7.12, 21.048], [3.595, 8.828, 18.473], [3.617, 10.619, 22.529], [7.66, 3.864, 17.928], [8.077, 0.943, 15.002], [7.288, 1.383, 17.527], [8.82, 1.87, 20.556], [0.322, 3.715, 14.753], [0.852, 5.368, 20.755], [4.981, 10.62, 21.05], [3.424, 1.731, 18.442], [4.799, 7.046, 19.002], [0.821, 7.256, 14.695], [-0.023, 8.725, 17.075], [3.565, 8.874, 20.568], [10.002, 7.115, 18.964], [5.136, 8.379, 17.088], [4.684, 10.605, 18.873], [2.115, 10.567, 18.753], [6.095, 8.871, 20.754], [4.984, 3.619, 21.047], [1.548, 3.366, 16.271], [9.966, 3.752, 18.984], [6.097, 1.868, 20.761], [10.093, 5.602, 16.844], [10.238, 7.12, 21.036], [4.271, 9.168, 15.48], [8.87, 7.123, 22.506], [6.427, 10.618, 22.572], [7.572, 8.871, 22.139], [8.823, 5.372, 20.553], [3.473, 5.324, 18.32], [1.173, 3.62, 22.574], [8.868, 10.623, 22.516], [3.569, 1.867, 20.567], [9.757, 0.127, 18.77], [0.88, 10.594, 17.208], [4.114, 7.676, 14.421], [7.575, 1.869, 22.144], [10.235, 10.623, 21.041], [3.617, 3.616, 22.523], [1.877, 0.625, 13.617], [8.97, 2.106, 18.412], [6.097, 5.371, 20.753], [6.428, 3.624, 22.569], [1.176, 7.117, 22.569], [4.887, 3.576, 18.931], [8.868, 3.622, 22.509], [1.03, 6.916, 16.689], [3.569, 5.366, 20.567], [4.743, 2.015, 14.914], [0.851, 1.871, 20.758], [6.429, 7.122, 22.567], [5.989, 4.815, 11.362], [9.29, 10.219, 14.143], [9.577, 0.342, 12.467], [7.488, 7.053, 18.12], [5.889, 7.12, 17.812], [4.569, 2.408, 16.85], [7.715, 2.534, 14.731], [6.439, 3.042, 15.404], [5.246, 5.371, 17.135], [2.307, 1.454, 16.576], [4.149, 7.285, 12.987], [1.81, 9.574, 12.607], [8.426, 3.27, 13.699], [5.932, 3.702, 17.296], [3.215, 3.221, 13.056], [2.984, 2.993, 14.61], [0.36, 0.125, 14.928], [1.761, 8.111, 12.386], [2.408, 5.753, 11.613]]}, "run_times": ["melt and quench of 2 cells with the learned potential PET-MAD, 64 runs (162 atoms): 3,351 to 7,059 s each on 4 vCPUs (AMD EPYC).", "r²SCAN relaxation, 128 runs (162 atoms): 124 to 1,234 s each on 16 vCPUs (AMD EPYC, Intel Xeon).", "HSE06 single point, 4 runs (162 atoms): 381 to 1,154 s each on 16 vCPUs (AMD EPYC, Intel Xeon)."]}